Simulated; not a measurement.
{"formula": "Zn(N3)2", "space_group": "C2", "property": "surface energy and band edges", "of": {"face": "(1 0 0)", "termination": "N, with N at 0.31 Å, N at 0.62 Å and Zn at 1.98 Å beneath it as cut"}, "method": {"name": "r²SCAN on a slab, with HSE06 for the band edges that are marked so", "program": "dft", "known_error": "In our tests on ten faces, ionisation energies were on average 0.4 eV off in HSE06 and 0.8 in r²SCAN, and up to 1.1 and 1.7 too low (MgO), and seven faces' affinities 0.3 and 0.4 eV off on average, and up to 0.9 and 1.2; the surface energy is untested."}, "notes": ["The band edges are the crystal's own, and leave out the face's states in the gap.", "The cut isn't flat, but goes round some atoms.", "The cut breaks 4.9 Zn–N (2.04 Å) bonds per nm², for the two new faces together.", "The slab is bare and stoichiometric. A learned potential (PET-OMat) chose its cut and starting positions, from which r²SCAN relaxed it, with its middle held. A reconstruction may have been missed.", "The remaining notes are on the crystal's structure and ground state.", "r²SCAN makes azides too stable beside N₂. So an azide can seem stable though the real one would release energy by giving off N₂.", "The gap in r²SCAN is typically 20 to 30% too narrow, by our tests."], "caution": "Some of these results are doubtful; see the notes after them.", "structure": {"cell": {"a": 10.97, "b": 5.635, "c": 7.185, "beta": 117.37}, "sites": [["Zn", "4c", 0.1412, 0, 0.931], ["N", "2a", 0, 0.4399, 0], ["N", "2a", 0, 0.641, 0], ["N", "2a", 0, 0.8579, 0], ["N", "2b", 0, 0.1806, 0.5], ["N", "4c", 0.0848, 0.1899, 0.6738], ["N", "4c", 0.1555, 0.6727, 0.4965], ["N", "4c", 0.1875, 0.6871, 0.6706], ["N", "4c", 0.2191, 0.7072, 0.856]], "relaxed_in": "r²SCAN", "starting_structure": "a calculated one from the Materials Cloud three-dimensional crystals database, as copied in the data set Massive Atomic Diversity", "slab": {"atoms": 70, "thickness_A": 24.4, "surface_cell": {"a": 5.63, "b": 7.19, "gamma": 90.0}}}, "values": {"surface_energy_J_per_m2": 0.37, "ionisation_energy_eV": 8.2, "electron_affinity_eV": 4.23, "ionisation_energy_hse06_eV": 8.82, "electron_affinity_hse06_eV": 3.84, "gap_at_face_eV": 2.64, "filled_surface_states_above_valence_top_eV": 1.33, "tensile_surface_stress_averaged_over_directions_N_per_m": 0.2, "outer_atoms_move_out_from_slab_middle_A": {"N": -1.38}}, "ground_state": {"method": "r²SCAN", "program": "dft", "energy_above_hull_meV_per_atom": 415, "magnetic_order": "none"}, "notes_on_the_results": {"notes": ["Relaxing moves N atoms by up to 2.5 Å, so the values are of a face that has rearranged, and may no longer end as it was cut."]}, "run_times": {"this_property": ["The learned potential PET-OMat, first guess at the structure, which DFT may not use (14 atoms): 9 s on 4 vCPUs (AMD EPYC).", "The learned potential PET-OMat, screening and relaxations of candidate slabs, 4 runs (at most 128 atoms): from 3.4 min (1 face) to 19 min (12 faces) on 16 vCPUs (AMD EPYC), summing to 34 min.", "r²SCAN single point, 15 runs: from 10 s (56 atoms, 8 k-points, cell with vacuum) to 2.8 min (70 atoms, 72 k-points, cell with vacuum) on 16 vCPUs (AMD EPYC), summing to 12 min.", "r²SCAN single point, 11 runs: from 11 s (28 atoms, 30 k-points) to 2.2 min (14 atoms, 1,008 k-points) on 4 vCPUs, summing to 6.6 min.", "r²SCAN relaxation in a fixed cell, 2 runs (cell with vacuum): 85 s (42 atoms, 9 k-points, 15 steps) and 94 s (56 atoms, 6 k-points, 11 steps) on 4 vCPUs.", "r²SCAN relaxation in a fixed cell, 4 runs (cell with vacuum): from 39 s (70 atoms, 9 k-points, 9 steps) to 50 s (84 atoms, 6 k-points, 7 steps) on 16 vCPUs (AMD EPYC), summing to 3.1 min.", "r²SCAN single point with band energies, 3 runs (cell with vacuum): from 50 s (84 atoms, 6 k-points, bands at 17 k-points) to 83 s (84 atoms, 8 k-points, bands at 18 k-points) on 16 vCPUs (AMD EPYC), summing to 3.1 min.", "r²SCAN single point with band energies, 2 runs (14 atoms, bands at 1 k-point): 7 s (30 k-points) and 7 s (36 k-points) on 4 vCPUs (AMD EPYC).", "HSE06 single point with band energies (14 atoms, 30 k-points, bands at 2 k-points): 15 s on 16 vCPUs (AMD EPYC).", "HSE06 single point, 3 runs (cell with vacuum): from 56 s (42 atoms, 6 k-points) to 58 s (56 atoms, 3 k-points) on 16 vCPUs (AMD EPYC), summing to 2.9 min.", "Together these used 15 vCPU-hours.", "These runs were for 8 cuts of its faces together."]}}